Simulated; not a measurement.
{"reaction": "SnI4 + HF → SnFI3 + HI", "what": "Exchange of I in tin tetraiodide with HF, in the gas", "about": "Each species is calculated as one uncharged molecule in vacuum, in its lowest form found, whatever its form in a real solid, liquid or vapour. Molecules are chosen to fill series, and some have never been made.", "series": ["Exchange of I in MI4 with HF, in the gas", "Exchange of X in SnX4 with HF, in the gas", "Exchange of I in SnI4 with a co-reactant, in the gas"], "method": {"program": "The DFT code, in Gaussian basis sets, with all electrons and scalar relativity (X2C).", "structures": "Shapes, conformers and spins were searched with the learned potential OrbMol-v2. The lowest few of each spin were then relaxed in PBE0-D3(BJ), which also gave the harmonic vibrations. That used x2c-TZVPPall on C and H, and the energies' basis on other atoms.", "energies": "Single points on those structures, each with a search for lower electronic states, in x2c-TZVPPall (quadruple zeta from K on) with added diffuse functions, and with no counterpoise correction. Open shells are unrestricted, and so is a singlet where that lowers it. Each species has the spin that is lowest in ωB97M-V, which is the main method. ωB97M(2) is a double hybrid.", "CCSD(T)": "On restricted Hartree–Fock orbitals, in x2c-TZVPPall, plus MP2's change on going to x2c-QZVPPall with added diffuse functions. Hf to Hg instead have cc-pwCVTZ-PP and cc-pwCVQZ-PP, with core potentials. The valence is correlated, with any shells just under it, and the rest is frozen. It isn't extrapolated to a complete basis.", "thermal_terms": "An ideal gas at 1 bar, of rigid rotors with PBE0-D3(BJ)'s unscaled harmonic vibrations. The entropy of modes under about 100 cm⁻¹ is damped by Grimme's formula. Only one conformer counts, so entropies and free energies of floppy molecules are rough. All the methods share these terms, and the spin–orbit shift.", "charges_and_bond_orders": "Intrinsic charges and spin populations come from the DFT code's own form of intrinsic atomic orbitals, and bond orders are Wiberg–Mayer indices in similar orbitals.", "spin_orbit_coupling": "Its shift is that of self-consistent two-component PBE0, in a triple-zeta basis with spin–orbit core potentials on heavy atoms. A light degenerate radical has its first-order lowering instead, and a free F, Cl or Br atom has its hydride's shift plus that lowering (an atom's from the DFT code's built-in PBE atom)."}, "check_against_measurements": "This reaction counts as unchecked, as the check had too few cases like it. On 30 measured exchange enthalpies (nearly all the mean, per ligand, of replacing all of a centre's halides, methyls or hydrides with HF or water), ωB97M-V is off by a mean of 5 kJ/mol (11%), and passes the marks that were set beforehand.", "check_of_the_search": "Of 139 random reactions that were searched again, with 2.5 times the effort and other random starts, 0 of 263 species and 2 of 32 saddles came out over 4 kJ/mol lower. The largest fall in a barrier was 41 kJ/mol (13%). The reaction enthalpies moved by a mean of 0.1 kJ/mol (0.04%). That leaves out 1 whose repeat hadn't ended.", "products_less_reactants": {"enthalpy_at_298_K_kJ_per_mol": {"ωB97M-V": 50.2, "PBE0-D3(BJ)": 63.2, "r²SCAN-D4": 44.9, "ωB97M(2)": 55.0, "CCSD(T)": 59.1}, "agreement": "The 5 values agree on its sign. They span 18 kJ/mol, or 36% of ωB97M-V's.", "its_parts_kJ_per_mol": {"ωB97M-V electronic energy": 57.0, "spin–orbit shift": 2.4, "PBE0-D3(BJ) zero-point energy": -7.2, "heating to 298 K": -1.9}, "PBE0-D3(BJ)_entropy_at_298_K_J_per_mol_K": 23, "ωB97M-V_Gibbs_energy_at_1_bar_kJ_per_mol": {"298 K": 43, "500 K": 37, "700 K": 31}, "D3(BJ)_dispersion's_part_of_PBE0's_value_kJ_per_mol": 8.9}, "barrier": {"path": "One step, in the reactant's spin, in which one molecule of the co-reactant binds to the centre, and passes a hydrogen to the leaving ligand's donor atom. No other mechanism was searched, and one may be faster. Any complex of the two reactants isn't calculated here. Where a Lewis acid meets a base such as NH3 or H2O, the barrier from their complex can be higher by 100 kJ/mol or more.", "search": "It's the lowest found in 16 tries with the learned potential OrbMol-v2, refined in PBE0-D3(BJ). It was followed downhill to both sides in PBE0-D3(BJ) too.", "check_against_measurements": "This kind of step is unchecked, as the check had no such case. A check on 9 measured activation energies (of β-hydride elimination from alkyls of B, Al and Ga, and of the decay of SiH4, Si2H6 and GeH4) missed its marks, as only 5 gave a saddle in PBE0. With ωB97M-V added for such saddles, 9 of the same cases give one, and ωB97M-V is off by a mean of 10 kJ/mol (6.3%), and most on Si2H6, whose saddle lies under its products. Its changes between like molecules are 83% off, and too few are clear for a verdict.", "from_the_separate_reactants_to_the_saddle_without_tunnelling": {"enthalpy_at_298_K_kJ_per_mol": {"ωB97M-V": 87.5, "PBE0-D3(BJ)": 85.4, "r²SCAN-D4": 68.6, "ωB97M(2)": 94.0, "CCSD(T)": 99.0}, "agreement": "The 5 values agree on its sign. They span 30 kJ/mol, or 35% of ωB97M-V's.", "its_parts_kJ_per_mol": {"ωB97M-V electronic energy": 99.8, "spin–orbit shift": 0.3, "PBE0-D3(BJ) zero-point energy": -8.0, "heating to 298 K": -4.6}, "PBE0-D3(BJ)_entropy_at_298_K_J_per_mol_K": -125, "ωB97M-V_Gibbs_energy_at_1_bar_kJ_per_mol": {"298 K": 125, "500 K": 151, "700 K": 178}, "D3(BJ)_dispersion's_part_of_PBE0's_value_kJ_per_mol": -5.8}, "saddle_in_PBE0-D3(BJ)": {"imaginary_wavenumber_cm⁻¹": 539, "breaking": [{"bond": "F–H", "length_Å": 1.218, "order": 0.3}, {"bond": "Sn–I", "length_Å": 3.295, "order": 0.27}], "forming": [{"bond": "I–H", "length_Å": 1.825, "order": 0.61}, {"bond": "Sn–F", "length_Å": 2.066, "order": 0.36}], "moving_hydrogen's_intrinsic_charge_e": 0.25, "centre's_intrinsic_charge_e": 0.89, "atoms_Å": "Sn 0.000 0.000 0.000; I -1.381 -2.125 -0.789; I 1.762 0.467 -1.955; I -1.215 2.315 0.456; I -0.786 -0.849 3.085; F 1.544 -0.387 1.317; H 0.836 -0.640 2.275"}}, "rates": {"method": "Transition-state theory for this one path, with no tunnelling or recrossing, for a free precursor molecule in 100 Pa of the co-reactant. It's capped where the step or its reverse would outrun the collisions of hard spheres 5 Å across. Where the two bind by over about 90 kJ/mol, most of the precursor can be held as their complex, and reacts more slowly than this. It's the forward rate alone, in the high-pressure limit, so a small molecule at a reactor's pressure can be far slower, and a surface far faster. The rates aren't checked against measurements, and an error of 10 kJ/mol changes one 8-fold at 300 °C. The methods share their entropies, whose error can be tenfold too, and isn't in the spread.", "200 °C": {"log10_of_the_rate_per_s": {"ωB97M-V": -6.3, "PBE0-D3(BJ)": -6.1, "r²SCAN-D4": -4.2, "ωB97M(2)": -7.0, "CCSD(T)": -7.6}, "spread_across_methods_in_powers_of_ten": 3.4, "in_ωB97M-V": {"set_by": "the saddle", "ΔH_kJ_per_mol": 87, "log10_of_the_prefactor_of_exp(−ΔH/RT)_per_s": 3.3}}, "300 °C": {"log10_of_the_rate_per_s": {"ωB97M-V": -4.6, "PBE0-D3(BJ)": -4.4, "r²SCAN-D4": -2.9, "ωB97M(2)": -5.2, "CCSD(T)": -5.6}, "spread_across_methods_in_powers_of_ten": 2.8, "in_ωB97M-V": {"set_by": "the saddle", "ΔH_kJ_per_mol": 88, "log10_of_the_prefactor_of_exp(−ΔH/RT)_per_s": 3.4}}, "400 °C": {"log10_of_the_rate_per_s": {"ωB97M-V": -3.4, "PBE0-D3(BJ)": -3.2, "r²SCAN-D4": -1.9, "ωB97M(2)": -3.9, "CCSD(T)": -4.3}, "spread_across_methods_in_powers_of_ten": 2.4, "in_ωB97M-V": {"set_by": "the saddle", "ΔH_kJ_per_mol": 88, "log10_of_the_prefactor_of_exp(−ΔH/RT)_per_s": 3.5}}}, "species": [{"species": "SnI4", "name": "tin tetraiodide", "formula": "I4Sn", "spin": "singlet", "starts_relaxed": {"by the learned potential": 16, "by DFT, until clearly higher": 3}, "in_PBE0-D3(BJ)": {"bonds_to_the_centre": [{"ligand": "I", "count": 4, "distances_Å": {"Sn–I": 2.666}, "bond_order": 0.92, "relaxed_force_constant_N_per_m": 157, "ligand's_intrinsic_charge_e": -0.16}], "angles_degrees": {"I–Sn–I": [109]}, "centre's_charge_e": {"intrinsic": 0.63, "Bader": 1.32}, "dipole_moment_D": 0.01, "highest_filled_level_eV": -7.94, "orbital_gap_eV": 4.33, "zero_point_energy_kJ_per_mol": 6.5, "entropy_at_298_K_J_per_mol_K": 424, "strongest_harmonic_infrared_bands_[cm⁻¹,km/mol]": [[222, 94]], "atoms_Å": "Sn 0.000 0.000 0.000; I -1.804 -1.247 -1.515; I 2.369 -0.040 -1.224; I -0.758 2.528 0.386; I 0.193 -1.238 2.354"}}, {"species": "HF", "name": "hydrogen fluoride", "formula": "HF", "smiles": "F", "spin": "singlet"}, {"species": "SnFI3", "name": "fluorotriiodotin", "formula": "FI3Sn", "spin": "singlet", "starts_relaxed": {"by the learned potential": 16, "by DFT, until clearly higher": 3}, "in_PBE0-D3(BJ)": {"bonds_to_the_centre": [{"ligand": "F", "count": 1, "distances_Å": {"Sn–F": 1.91}, "bond_order": 0.58, "relaxed_force_constant_N_per_m": 376, "ligand's_intrinsic_charge_e": -0.58}, {"ligand": "I", "count": 3, "distances_Å": {"Sn–I": 2.649}, "bond_order": 0.95, "relaxed_force_constant_N_per_m": 166, "ligand's_intrinsic_charge_e": -0.15}], "angles_degrees": {"F–Sn–I": [106], "I–Sn–I": [113]}, "centre's_charge_e": {"intrinsic": 1.02, "Bader": 1.66}, "dipole_moment_D": 1.86, "highest_filled_level_eV": -8.14, "orbital_gap_eV": 4.62, "zero_point_energy_kJ_per_mol": 10.1, "entropy_at_298_K_J_per_mol_K": 415, "strongest_harmonic_infrared_bands_[cm⁻¹,km/mol]": [[128, 22], [170, 1], [235, 91], [624, 74]], "atoms_Å": "Sn 0.000 0.000 0.000; F 0.454 -1.852 0.107; I 0.155 0.640 -2.566; I 1.789 1.271 1.484; I -2.461 0.199 0.961"}}, {"species": "HI", "name": "hydrogen iodide", "formula": "HI", "smiles": "I", "spin": "singlet"}], "run_times": ["search over shapes, conformers and spins, with the learned potential OrbMol-v2, 4 runs (2 to 5 atoms): 10 to 24 s each on 4 vCPUs (AMD EPYC).", "PBE0-D3(BJ) relaxations and vibrations, in the DFT code, 2 runs (5 atoms): 626 to 658 s each on 8 vCPUs (AMD EPYC).", "single points in four functionals, with PBE0's charges and bond orders, in the DFT code, 3 runs (5 to 7 atoms): 69 to 142 s each on 8 vCPUs (AMD EPYC).", "PBE0-D3(BJ) relaxations and vibrations, in the DFT code, 2 runs (2 atoms): 4 to 9 s each on 4 vCPUs (AMD EPYC).", "single points in four functionals, with PBE0's charges and bond orders, in the DFT code, 2 runs (2 atoms): 8 to 9 s each on 4 vCPUs (AMD EPYC).", "PBE0 single points without and with spin–orbit coupling, in the DFT code, 4 runs (2 to 5 atoms): 3 to 23 s each on 4 vCPUs (AMD EPYC).", "CCSD(T) in a triple-zeta basis, and MP2 in a quadruple-zeta one, in the DFT code, 3 runs (5 to 7 atoms): 69 to 250 s each on 16 vCPUs (AMD EPYC, Intel Xeon).", "CCSD(T) in a triple-zeta basis, and MP2 in a quadruple-zeta one, in the DFT code, 2 runs (2 atoms): 3 s each on 4 vCPUs (AMD EPYC).", "search for the saddle point, with the learned potential OrbMol-v2 (7 atoms): 63 s on 4 vCPUs (AMD EPYC).", "PBE0-D3(BJ) saddle search and vibrations, in the DFT code (7 atoms): 1,276 s on 8 vCPUs (AMD EPYC).", "PBE0 single points without and with spin–orbit coupling, in the DFT code (7 atoms): 16 s on 8 vCPUs (AMD EPYC)."]}